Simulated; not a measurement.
{"formula": "Ca5P3H", "space_group": "P6_3/mcm", "property": "surface energy and band edges", "of": {"face": "(1 0 -1 1)", "termination": "half a plane of Ca2H, with P at 0.68 Å beneath it as cut"}, "method": {"name": "r²SCAN on a slab, with HSE06 for the band edges that are marked so", "program": "dft", "known_error": "In our tests on ten faces, ionisation energies were on average 0.4 eV off in HSE06 and 0.8 in r²SCAN, and up to 1.1 and 1.7 too low (MgO), and seven faces' affinities 0.3 and 0.4 eV off on average, and up to 0.9 and 1.2; the surface energy is untested."}, "notes": ["The band edges are the crystal's own, and leave out the face's states in the gap.", "The cut leaves half of one plane on each side, and a face that ends in a whole plane can have very different values.", "The cut breaks 12.5 Ca–P (2.82 to 3.03 Å) and 6.3 Ca–H (2.63 Å) bonds per nm², besides 7.5 Ca–P (3.48 Å) contacts, for the two new faces together.", "The slab is bare and stoichiometric. A learned potential (PET-OMat) chose its cut and starting positions, from which r²SCAN relaxed it, with its middle held. A reconstruction may have been missed."], "caution": "Some of these results are doubtful; see the notes after them.", "values": {"surface_energy_J_per_m2": 0.84, "ionisation_energy_eV": 3.09, "electron_affinity_eV": 2.11, "ionisation_energy_hse06_eV": 3.21, "electron_affinity_hse06_eV": 1.89, "gap_at_face_eV": 0.86, "empty_surface_states_below_conduction_bottom_eV": 0.12, "tensile_surface_stress_averaged_over_directions_N_per_m": 0.1, "outer_atoms_move_out_from_slab_middle_A": {"H": -0.36, "Ca": -0.51}}, "structure": {"cell": {"a": 8.245, "c": 6.555}, "sites": [["Ca", "4d", "1/3", "2/3", 0], ["Ca", "6g", 0.2492, 0, 0.25], ["P", "6g", 0.6094, 0, 0.25], ["H", "2b", 0, 0, 0]], "relaxed_in": "r²SCAN", "starting_structure": "a calculated one from the Materials Project", "slab": {"atoms": 180, "thickness_A": 24.1, "surface_cell": {"a": 10.53, "b": 15.71, "gamma": 75.0}}}, "ground_state": {"method": "r²SCAN", "program": "dft", "energy_above_hull_meV_per_atom": 0, "magnetic_order": "none"}, "notes_on_the_results": {"notes": ["Another cut of this face, which the learned potential puts about as low or lower, wasn't calculated to the end or failed a check.", "The remaining notes are on the crystal's structure and ground state.", "At its size, the gap in r²SCAN is typically 20 to 40% too narrow, by our tests, and can be under half the real one."]}, "run_times": {"this_property": ["The learned potential PET-OMat, first guess at the structure, which DFT may not use (18 atoms): 8 s on 4 vCPUs (AMD EPYC).", "The learned potential PET-OMat, screening and relaxations of candidate slabs, 3 runs (at most 128 atoms): from 84 s (1 face) to 5.9 min (13 faces) on 16 vCPUs, summing to 9.7 min.", "r²SCAN relaxation in a fixed cell, 6 runs (cell with vacuum): from 41 s (36 atoms, 12 k-points, 4 steps) to 6.4 min (108 atoms, 6 k-points, 11 steps) on 16 vCPUs, summing to 16 min.", "r²SCAN single point, 13 runs: from 13 s (36 atoms, 48 k-points) to 8.3 min (90 atoms, 42 k-points, cell with vacuum) on 16 vCPUs, summing to 27 min.", "r²SCAN single point, 3 runs: from 36 s (36 atoms, 6 k-points, cell with vacuum) to 43 s (18 atoms, 84 k-points) on 4 vCPUs (Intel Xeon), summing to 2.0 min.", "r²SCAN single point with band energies, 2 runs (cell with vacuum): 67 s (54 atoms, 20 k-points, bands at 20 k-points) and 4.7 min (180 atoms, 6 k-points, bands at 14 k-points) on 16 vCPUs (AMD EPYC).", "r²SCAN single point with band energies, 2 runs (18 atoms, bands at 1 k-point): 22 s (4×4×4 k-mesh) and 22 s (80 k-points) on 4 vCPUs (Intel Xeon).", "HSE06 single point with band energies (18 atoms, 4×4×4 k-mesh, bands at 1 k-point): 38 s on 16 vCPUs (Intel Xeon).", "HSE06 single point, 2 runs (cell with vacuum): 56 s (36 atoms, 6 k-points) and 14 min (108 atoms, 4 k-points) on 16 vCPUs (Intel Xeon).", "Together these used 20 vCPU-hours.", "These runs were for 5 cuts of its faces together."]}}